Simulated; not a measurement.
{"formula": "Ti2PdGe2", "space_group": "C2/m", "property": "relaxed structure and formation energy", "method": {"name": "r²SCAN", "program": "dft", "known_error": "On alloys and other crystals with few anions or none in our tests, it missed measured formation enthalpies by 0.05 eV per atom and volumes by 1.5% on average. Its competing phases and elements may have used any of our builds. Put on one zero, their energies agreed within 0.13 meV per atom in nine of ten, but about one magnetic run in fifty ended in another state."}, "notes": ["The hull is built from a list of measured and predicted phases of these elements, in the same method. Most of those were relaxed by a learned potential and then loosely by DFT, which in a few left the potential's cell as it was.", "In our tests the cohesive energies of 22 transition metals missed by 0.4 eV per atom on average, and a compound carries its elements' errors in proportion.", "The states at the Fermi level are averaged over about 0.1 eV.", "A label such as Ti1 counts that element's sites, in the structure's order.", "The formation energy is relative to ω-Ti (lower in r²SCAN than its usual form), fcc Pd (ferromagnetic in r²SCAN, unlike the real metal; the moments lower that metal by about 10 meV per Pd atom) and diamond Ge.", "Our list of phases has no other structure of this formula, so none was compared."], "values": {"formation_energy_eV_per_atom": -0.598, "energy_above_hull_meV_per_atom": 108, "cohesive_energy_eV_per_atom": 4.84, "band_gap_eV": 0.0, "states_at_fermi_level_per_eV_per_atom": 0.53, "unenhanced_sommerfeld_coefficient_mJ_per_K2_per_mol_of_atoms": 1.26, "density_g_per_cm3": 7.21, "volume_Å3_per_atom": 16.0, "magnetic_order": "none", "dimensions_of_bonding": 3, "is_polar": false, "nearest_neighbours_Å": {"Ge–Ge": 2.4, "Pd–Ge": 2.4, "Ti–Ge": 2.63}, "neighbours": {"Ti1": "6 Ge (2 at 2.63, 2 at 2.70 and 2 at 2.93 Å), 4 Pd (2 at 2.86, 1 at 3.00 and 1 at 3.12 Å) and 5 Ti at 3.28 to 3.45 Å", "Ti2": "6 Ge (3 at 2.65, 1 at 2.69 and 2 at 3.06 Å), 2 Pd at 3.02 Å and 7 Ti at 3.25 to 3.45 Å", "Pd": "4 Ge (2 at 2.40, 1 at 2.48 and 1 at 2.52 Å), 6 Ti at 2.86 to 3.12 Å and 2 Pd at 3.06 Å", "Ge1": "1 Ge at 2.40 Å, 3 Pd (2 at 2.40 and 1 at 2.52 Å) and 5 Ti (1 at 2.65, 2 at 2.70 and 2 at 2.93 Å)", "Ge2": "1 Pd at 2.48 Å, 1 Ge at 2.52 Å and 7 Ti (5 at 2.63 to 2.69 and 2 at 3.06 Å)"}, "lowest_mixture_of_other_formulas": [{"formula": "TiPdGe", "space_group": "Pnma", "share_of_atoms": 0.6, "formation_energy_eV_per_atom": -0.735, "structure_is_from": "the Materials Project"}, {"formula": "Ti5Ge4", "space_group": "Pnma", "share_of_atoms": 0.36, "formation_energy_eV_per_atom": -0.737, "structure_is_from": "the Materials Project"}, {"formula": "Ge", "share_of_atoms": 0.04}], "energy_above_that_mixture_meV_per_atom": 108}, "structure": {"cell": {"a": 10.078, "b": 3.907, "c": 9.188, "beta": 117.81}, "sites": [["Ti", "4i", 0.0114, 0, 0.1842], ["Ti", "4i", 0.1871, 0, 0.5957], ["Pd", "4i", 0.2895, 0, 0.1427], ["Ge", "4i", 0.3662, 0, 0.918], ["Ge", "4i", 0.4599, 0, 0.6112]], "relaxed_in": "r²SCAN", "before_relaxation": {"source": "a guess, made by putting other elements into a known structure and scaling its cell", "space_group": "C2/m", "cell": {"a": 9.728, "b": 3.912, "c": 9.542, "beta": 117.28}, "sites": [["Ti", "4i", 0.0028, 0, 0.1742], ["Ti", "4i", 0.1854, 0, 0.6054], ["Pd", "4i", 0.2842, 0, 0.1597], ["Ge", "4i", 0.3491, 0, 0.9382], ["Ge", "4i", 0.4697, 0, 0.6182]]}}, "notes_on_the_results": {"notes": ["DFT reaches this structure both by itself and after a learned potential has taken the relaxation's first steps. No distortion of lower symmetry was looked for, except any that an order of spins or orbitals brings, so the crystal may be unstable against one.", "No lower state came from starting with parallel or opposed spins. The first, coarse run had moments, which died in the relaxation."]}, "run_times": {"relaxation_and_ground_state": ["The learned potential PET-MAD, first guess at the structure, which DFT may not use (10 atoms): 11 s on 4 vCPUs (Intel Xeon).", "r²SCAN single point, 5 runs (10 atoms): from 12 s (240 k-points, light settings) to 17 s (64 k-points, spin-polarised) on 4 vCPUs (AMD EPYC), summing to 71 s.", "r²SCAN single point, 9 runs: from 10 s (10 atoms, 240 k-points, spin-polarised, light settings) to 27 s (20 atoms, 120 k-points, spin-polarised, light settings) on 16 vCPUs (AMD EPYC), summing to 2.5 min.", "r²SCAN relaxation, 4 runs (10 atoms, spin-polarised): from 27 s to 34 s (both of those: 120 k-points, 9 steps) on 16 vCPUs (AMD EPYC), summing to 2.0 min.", "r²SCAN single point with band energies (10 atoms, 288 k-points, bands at 432 k-points): 14 s on 16 vCPUs (AMD EPYC).", "Together these used 82 vCPU-minutes."]}}